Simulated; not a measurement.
{"formula": "YNi4In6", "space_group": "I-42m", "property": "orbital make-up of the electronic states", "method": {"name": "r²SCAN, with Löwdin's projections of the states", "program": "our DFT code", "known_error": "In our tests on 61 crystals, our DFT code and VASP agreed within 0.05 eV on a centre and 1 point on a share nine times in ten, but another choice of orbitals often changes a share by 10 to 60% of itself, and typically moves a centre by 0.1 eV, or by 0.3 for an early metal's d and 0.7 for a metal's p."}, "notes": ["Our DFT code projects the states on free atoms' orbitals, made orthogonal by Löwdin's method, and our own script averages over energy, so counts and shares are approximate.", "A shell's centre is the mean energy of the middle 80% of its filled states, over all its element's atoms, and its marks are the means around their 10% and 90% points. Its count includes its share of the bonds, so a formally empty shell has one too.", "Energies are from the Fermi level, and states are counted down to −12 eV, or −17 for Y 4d, In 5s and In 5p. A shell may have gaps between its marks, so its centre is a mean and needn't be a level. Weight in a distant band can pull a mark far out, and the centre too.", "Densities of states are of both spins, and are converged to about 5%, except beside narrow peaks and in dips. Those at the Fermi level are averaged over about 0.1 eV, so beside a steep edge they take in its tail.", "The rest of the states lies in shells that aren't named, such as most elements' outer s, or in no orbital, as between the atoms. Most metals' empty p shells aren't projected on, so their neighbours' counts and shares take in part of that weight.", "The d shell of Y is wide enough to take in part of the neighbours' states, so its weight in the filled states and at the Fermi level can be too high.", "These states are calculated without spin–orbit coupling, which would split In 5p."], "values": {"filled_shells": {"Y 4d": {"electrons_per_atom": 2.1, "centre_eV": -2.32, "lower_mark_eV": -6.0, "upper_mark_eV": -0.4}, "Ni 3d": {"electrons_per_atom": 8.9, "centre_eV": -1.77, "lower_mark_eV": -3.0, "upper_mark_eV": -0.9}, "In 5s": {"electrons_per_atom": 1.2, "centre_eV": -5.6, "lower_mark_eV": -8.5, "upper_mark_eV": -2.2}, "In 5p": {"electrons_per_atom": 2.2, "centre_eV": -3.09, "lower_mark_eV": -7.2, "upper_mark_eV": -0.6}}, "states_at_the_fermi_level_per_eV_per_atom": 0.28, "mean_states_per_eV_per_atom_in_ranges_from_the_fermi_level": {"−1.5 to 0 eV": 1.18, "−0.3 to 0 eV": 0.41, "0 to 0.3 eV": 0.32, "0 to 1.5 eV": 0.34}, "shares_at_the_fermi_level_percent": {"Ni 3d": 52, "In 5p": 31, "Y 4d": 11, "In 5s": 3, "the rest": 3}, "states_at_the_fermi_level_per_eV_per_atom_of_its_element": {"Y 4d": 0.33, "Ni 3d": 0.4, "In 5s": 0.018, "In 5p": 0.16}}, "structure": {"cell": {"a": 6.631, "c": 9.511}, "sites": [["Y", "2a", 0, 0, 0], ["Ni", "8i", 0.1655, 0.1655, 0.4316], ["In", "4c", 0, 0.5, 0], ["In", "8i", 0.1793, 0.1793, 0.7109]], "relaxed_in": "r²SCAN", "starting_structure": "a calculated one from the Alexandria database"}, "ground_state": {"method": "r²SCAN", "program": "our DFT code", "energy_above_hull_meV_per_atom": 0, "magnetic_order": "none"}, "notes_on_the_results": {"notes": ["Within 1.5 eV of the Fermi level the density of states, per eV and atom and averaged over about 0.1 eV, is highest (2.58) at −1.35 eV. It stays above half of that from −2.33 to −1.07 eV, which reaches beyond those 1.5 eV. Within 1.5 eV of the Fermi level it is lowest (0.22) at +1.05 eV."]}, "run_times": {"this_property": ["Our DFT code, r²SCAN single point with density of states (11 atoms, 8×8×8 k-mesh, 14×14×14 k-mesh for the density of states): 53 s on 16 vCPUs (AMD EPYC)."]}}